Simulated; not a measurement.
{"formula": "BaLa2Ru", "space_group": "R3m", "property": "magnetic ground state among collinear orders", "method": {"name": "r²SCAN", "program": "dft", "known_error": "On metals with no moment on V to Ni or in an f shell in our tests, it told rightly whether a magnet has a net moment or is an antiferromagnet in 4 of 7, gave moments to 7 of 18 that have no magnetic order, and made weak magnets' moments several times too large. Its competing phases and elements may have used any of our builds. Put on one zero, their energies agreed within 0.13 meV per atom in nine of ten, but about one magnetic run in fifty ended in another state."}, "notes": ["The moments are spins alone, and a site's is that within a sphere whose radius is about 0.4 of its atom's shortest bond.", "r²SCAN can give a metal moments that are too large, or that the real one lacks, and can choose the wrong order."], "caution": "Some of these results are doubtful; see the notes after them.", "values": {"magnetic_order": "ferromagnetic", "kind_of_order_is_decided_in_this_method": true, "net_moment_μB_per_formula_unit": 0.06, "magnetisation_T": 0.004, "site_moments_μB": {"Ba": -0.05}, "spin_polarisation_at_fermi_level_percent": -1, "list_of_orders": [{"order": "parallel spins", "energy_meV_per_magnetic_atom": 0}, {"order": "no moments", "energy_meV_per_magnetic_atom": 60}]}, "structure": {"cell": {"a": 4.278, "c": 29.659}, "sites": [["Ba", "3a", 0, 0, 0], ["La", "3a", 0, 0, 0.2174], ["La", "3a", 0, 0, 0.4543], ["Ru", "3a", 0, 0, 0.8356]], "relaxed_in": "r²SCAN", "starting_structure": "a calculated one from the Alexandria database"}, "ground_state": {"method": "r²SCAN", "program": "dft", "energy_above_hull_meV_per_atom": null}, "notes_on_the_results": {"notes": ["By their coarse meshes of k-points, the list's energies can be several meV off.", "The polarisation is averaged over about 0.1 eV, and is negative since it favours the minority spin.", "This is the lowest state found from five collinear starts. The list's distances and energies, per Ru, are from rougher runs with fewer k-points, on the structure relaxed from parallel spins. With the two compared states relaxed and with the full k-points, the best other state lies 54 meV per Ru higher."]}}